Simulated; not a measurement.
{"formula": "Hf5TaCo6", "space_group": "Immm", "property": "plasma frequency and Fermi velocity", "method": {"name": "r²SCAN", "program": "The DFT code and BoltzTraP2 26.3.1", "known_error": "In our tests on 28 metals, its plasma frequencies missed the measured ones by 13% in the median and were mostly too high, most of all in the magnets Fe and FeSn, at 1.7 and 2.6 times the measured."}, "notes": ["BoltzTraP2 interpolated the bands from 1178 irreducible k-points. The sums over the Fermi surface are at 300 K, without spin–orbit coupling. The plasma frequency is Drude's, unscreened. All electrons are taken to have one mean free path λ, which isn't calculated. Correlations that make electrons heavier are left out.", "These are the figures of the magnetic order that is given, and can change much with that order.", "The remaining notes are on the crystal's structure and ground state.", "r²SCAN puts the magnetic metals Cr, Fe and Co too low in energy beside many of their compounds, so one that has been made can seem unstable, most of all where that element is among its competing phases.", "r²SCAN can give a metal moments that are too large, or that the real one lacks, and can choose the wrong order."], "values": {"plasma_frequency_eV": 3.55, "rms_fermi_velocity_1e5_m_per_s": 3.91, "resistivity_times_mean_free_path_1e-16_ohm_m2": 16.7, "lowest_plasma_frequency_eV": 3.38, "highest_plasma_frequency_eV": 3.69, "resistivity_times_mean_free_path_along_best_axis_1e-16_ohm_m2": 15.7, "resistivity_times_mean_free_path_along_worst_axis_1e-16_ohm_m2": 18.4, "spin_polarisation_of_current_percent": 31}, "structure": {"cell": {"a": 4.454, "b": 6.308, "c": 13.356}, "sites": [["Hf", "2a", 0, 0, 0], ["Hf", "4i", 0, 0, 0.334], ["Hf", "4j", 0.5, 0, 0.1668], ["Ta", "2d", 0.5, 0, 0.5], ["Co", "4h", 0, 0.2431, 0.5], ["Co", "8l", 0, 0.2539, 0.1638]], "relaxed_in": "r²SCAN", "starting_structure": "a calculated one from the Alexandria database"}, "ground_state": {"method": "r²SCAN", "program": "dft", "energy_above_hull_meV_per_atom": 19, "magnetic_order": "ferromagnetic"}, "notes_on_the_results": {"notes": ["The plasma frequency is 3.69 eV along b, 3.58 along c and 3.38 along a, with a root mean square of 3.55.", "The resistivity times λ is 15.7 × 10⁻¹⁶ Ω m² along b, 16.2 along c and 18.4 along a, with a harmonic mean of 16.7.", "The mean plasma frequency is 2.88 eV for the majority spin and 2.08 eV for the minority spin, which add in squares. In these sums the two spins have 0.42 and 0.07 states per eV and atom, with root-mean-square velocities of 3.43 and 5.96 × 10⁵ m/s. With one relaxation time, the current's spin polarisation is 31%, in favour of the majority spin."]}, "run_times": {"this_property": ["r²SCAN single point with band energies, 10 runs (12 atoms, 512 k-points, spin-polarised): from 35 s (bands at 77 k-points) to 2.2 min (bands at 320 k-points) on 16 vCPUs, summing to 17 min.", "BoltzTraP2, band interpolation and Boltzmann transport, 4 runs (12 atoms): from 5 s (15 bands, 77 irreducible k-points) to 13 s (16 bands, 1,178 irreducible k-points) on 4 vCPUs, summing to 30 s.", "Together these used 4.6 vCPU-hours."]}}